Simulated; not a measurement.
{"formula": "Ba3Cu2Sb4", "space_group": "C2/m", "property": "orbital make-up of the electronic states", "method": {"name": "r²SCAN+rVV10, with Löwdin's projections of the states", "program": "our DFT code", "known_error": "In our tests on 61 crystals, our DFT code and VASP agreed within 0.05 eV on a centre and 1 point on a share nine times in ten, but another choice of orbitals often changes a share by 10 to 60% of itself, and typically moves a centre by 0.1 eV, or by 0.3 for an early metal's d and 0.7 for a metal's p."}, "notes": ["Our DFT code projects the states on free atoms' orbitals, made orthogonal by Löwdin's method, and our own script averages over energy, so counts and shares are approximate.", "A shell's centre is the mean energy of the middle 80% of its filled states, over all its element's atoms, and its marks are the means around their 10% and 90% points. Its count includes its share of the bonds, so a formally empty shell has one too.", "Energies are from the Fermi level, and states are counted down to −12 eV, or −17 for Ba 5p, Sb 5s and Sb 5p. A shell may have gaps between its marks, so its centre is a mean and needn't be a level. Weight in a distant band can pull a mark far out, and the centre too.", "Densities of states are of both spins, and are converged to about 5%, except beside narrow peaks and in dips. Those at the Fermi level are averaged over about 0.1 eV, so beside a steep edge they take in its tail.", "The rest of the states lies in shells that aren't named, such as most elements' outer s, or in no orbital, as between the atoms. Most metals' empty p shells aren't projected on, so their neighbours' counts and shares take in part of that weight.", "The empty d shell of Ba is projected on for the shares, and not for the counts.", "The d shell of Ba is wide enough to take in part of the neighbours' states, so its weight at the Fermi level can be too high.", "These states are calculated without spin–orbit coupling, which would split Ba 5p and Sb 5p."], "structure": {"cell": {"a": 17.814, "b": 4.592, "c": 7.736, "beta": 112.99}, "sites": [["Ba", "2a", 0, 0, 0], ["Ba", "4i", 0.1465, 0, 0.6037], ["Cu", "4i", 0.3403, 0, 0.0512], ["Sb", "4i", 0.2066, 0, 0.1276], ["Sb", "4i", 0.4904, 0, 0.3123]], "relaxed_in": "r²SCAN+rVV10", "starting_structure": "a calculated one from the Open Quantum Materials Database"}, "values": {"filled_shells": {"Ba 5p": {"electrons_per_atom": 6.0, "centre_eV": -13.64, "lower_mark_eV": -13.8, "upper_mark_eV": -13.1}, "Cu 3d": {"electrons_per_atom": 9.8, "centre_eV": -2.84, "lower_mark_eV": -3.4, "upper_mark_eV": -1.9}, "Sb 5s": {"electrons_per_atom": 1.8, "centre_eV": -9.03, "lower_mark_eV": -10.4, "upper_mark_eV": -6.0}, "Sb 5p": {"electrons_per_atom": 4.3, "centre_eV": -2.16, "lower_mark_eV": -4.6, "upper_mark_eV": -0.5}}, "states_at_the_fermi_level_per_eV_per_atom": 0.43, "mean_states_per_eV_per_atom_in_ranges_from_the_fermi_level": {"−1.5 to 0 eV": 0.66, "−0.3 to 0 eV": 0.49, "0 to 0.3 eV": 0.43, "0 to 1.5 eV": 0.23}, "shares_at_the_fermi_level_percent": {"Sb 5p": 60, "Ba 5d": 20, "Cu 3d": 10, "Sb 5s": 2, "the rest": 7}, "states_at_the_fermi_level_per_eV_per_atom_of_its_element": {"Ba 5d": 0.27, "Cu 3d": 0.2, "Sb 5s": 0.019, "Sb 5p": 0.59}}, "ground_state": {"method": "r²SCAN+rVV10", "program": "our DFT code", "energy_above_hull_meV_per_atom": 89, "magnetic_order": "none"}, "notes_on_the_results": {"notes": ["Within 1.5 eV of the Fermi level the density of states, per eV and atom and averaged over about 0.1 eV, is highest (0.87) at −1.45 eV. Within 1.5 eV of the Fermi level it is lowest (0.094) at +0.95 eV.", "The remaining notes are on the crystal's structure and ground state.", "Another structure of this formula, one from Alexandria in space group C2/m too but with its atoms arranged differently, lies 50 meV per atom below the crystal."]}, "run_times": {"this_property": ["Our DFT code, r²SCAN+rVV10 single point with density of states, 2 runs (9 atoms, 320 k-points, 2,025-point k-mesh for the density of states): 42 s to 2.7 min each on 16 vCPUs.", "Of these, the runs added for the analysis of the shells (methods run: r²SCAN+rVV10) used 11 vCPU-minutes.", "Of these, the runs added for the analysis of the Fermi level (methods run: r²SCAN+rVV10) used 43 vCPU-minutes.", "A calculation may also rest on runs that weren't added for it."]}}